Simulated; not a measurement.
{"formula": "Pd", "space_group": "Fm-3m", "property": "sound speeds, the Debye temperature, and rough estimates of the thermal conductivity", "method": {"name": "Christoffel's equation for sound, starting from the crystal as relaxed in r²SCAN", "program": "dft", "run_in": "r²SCAN", "by_quantity": ["Debye temperature, longitudinal speed of sound, transverse speed of sound: r²SCAN, from the elastic constants"], "in_general": "The elastic constants, from strained cells in the ground state's own method, give the speeds and the Debye temperature. Cahill's model gives the conductivity of a glass, and Slack's formula a rough one for the crystal, with no scattering calculated and the anharmonicity guessed from Poisson's ratio. In our test on 51 measured crystals, with r²SCAN's elastic constants, Slack's was typically off by a factor of 2.6, either way. The ground state's own program gives the stresses. Our own scripts fit the elastic constants to them, and apply the published formulas."}, "structure": {"cell": {"a": 3.912}, "sites": [["Pd", "4a", 0, 0, 0]], "relaxed_in": "r²SCAN", "starting_structure": "a measured one from the Crystallography Open Database"}, "values": {"longitudinal_sound_speed_of_a_polycrystal_in_km/s": 4.71, "shear_sound_speed_of_a_polycrystal_in_km/s": 2.21, "Debye_mean_of_the_sound_speeds_in_km/s": 2.47, "highest_sound_speed_in_any_direction_in_km/s": 4.93, "lowest_sound_speed_in_any_direction_in_km/s": 1.79, "acoustic_impedance_of_a_polycrystal_in_MRayl": 55.5, "Debye_temperature_from_the_elastic_constants_in_K": 299, "least_lattice_thermal_conductivity_at_300_K_by_Cahill's_model_in_W/(m_K)": 0.77, "lattice_thermal_conductivity_at_300_K_by_Slack's_formula_in_W/(m_K)": null}, "notes_on_the_results": {"notes": ["Sound, from the elastic constants by the DFT code's r²SCAN: in a polycrystal 4.71 km/s lengthwise and 2.21 in shear, from a bulk modulus of 184 GPa, a shear modulus of 57.7 GPa and a density of 11.80 g/cm³. Its acoustic impedance is 55.5 MRayl.", "The three waves' speeds in km/s are 4.46, 2.55 and 2.55 along a. Over all directions they range from 1.79 to 4.93.", "Debye temperature: 299 K, from a mean speed of 2.47 km/s, which is over the single crystal's directions and weights the slowest waves most.", "Cahill's model gives 0.77 W/(m K) at 300 K for the conductivity that its lattice would have as a glass, which is roughly the least that it could have.", "In r²SCAN it is a metal, whose electrons carry and scatter heat, so Slack's estimate is left out."]}, "run_times": {"this_calculation": ["r²SCAN relaxation in a fixed cell for the elastic constants, 2 runs (1 atom, 29×29×29 k-mesh, spin-polarised, 1 step): 16 to 19 s each on 16 vCPUs (AMD EPYC).", "r²SCAN relaxation in a fixed cell for the elastic constants (1 atom, 29×29×29 k-mesh, spin-polarised, 1 step): 16 s on 4 vCPUs (AMD EPYC).", "Together these used 10 vCPU-minutes."]}}